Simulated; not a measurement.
{"formula": "Ag2SnF7", "space_group": "C2/c", "property": "refractive index and optical absorption", "method": {"name": "r²SCAN by independent particles, moved to HSE06's gap, without excitons, local fields, phonons or spin–orbit coupling", "program": "dft", "known_error": "We have no test on magnets, and in our tests on 54 other crystals with direct gaps over 1.2 eV, it missed the refractive index measured below the gap by 3% on average."}, "notes": ["In a magnet one shift for all transitions is crude, and those within an ion's own shell, which colour many such crystals, are missing.", "The onsets share the error of HSE06's gap. We have no test on such magnets, and in our tests on 44 magnetic insulators of 3d metals HSE06 missed the measured gap by 0.7 eV on average.", "Coordinates of k are in the reciprocal axes of the conventional cell.", "The remaining notes are on the crystal's structure and ground state.", "r²SCAN can choose the wrong magnetic order, or give one to a crystal that really has none."], "caution": "Some of these results are doubtful; see the notes after them.", "structure": {"cell": {"a": 11.772, "b": 6.48, "c": 8.548, "beta": 124.18}, "sites": [["Ag", "8f", 0.1929, 0.0708, 0.2923], ["Sn", "4e", 0, 0.6336, 0.25], ["F", "4e", 0, 0.9729, 0.25], ["F", "8f", 0.1423, 0.2989, 0.0184], ["F", "8f", 0.1311, 0.3923, 0.3306], ["F", "8f", 0.1192, 0.2778, 0.6569]], "relaxed_in": "r²SCAN", "starting_structure": "a calculated one from the Alexandria database"}, "values": {"refractive_index_at_long_wavelengths": 2.5, "electronic_permittivity": 7.35, "refractive_index_at_589_nm": 1.33, "refractive_index_at_589_nm_by_polarisation": {"at 9° from a": 0.66, "nearly perpendicular to the ab plane": 1.61, "along b": 1.71}, "birefringence_at_long_wavelengths": 2.331, "birefringence_at_589_nm": 1.051, "abbe_number": null, "onset_of_direct_absorption_at_1_per_μm_eV": 0.84, "onset_above_band_gap_eV": 0.09, "onset_of_direct_absorption_at_10_per_μm_eV": 0.87, "direct_absorption_at_589_nm_per_μm": 8.5, "efficiency_of_an_ideal_solar_cell_0.5_μm_thick_by_direct_absorption_percent": 18.4}, "ground_state": {"method": "r²SCAN", "program": "dft", "energy_above_hull_meV_per_atom": 28, "magnetic_order": "ferromagnetic", "kind_of_order_is_decided_in_this_method": false}, "notes_on_the_results": {"notes": ["Every transition is moved up by 0.38 eV, which makes the least direct gap 0.84 eV, as in HSE06. The band gap in HSE06 is 0.74 eV, and without phonons nothing is absorbed between the two.", "The transition across r²SCAN's least direct gap, at a point near k = (0.77, 0.03, −0.52), is weak: its Kane energy 2|p|²/m is 0.19 eV, as a mean over polarisations. No transition at that point up to 3.0 eV higher has a mean Kane energy of 1 eV. But absorption is strong just above that gap, so the transition across the least direct gap doesn't describe the edge.", "Some polarisation reaches 1 per μm at 0.84 eV, and at 1.42 eV all of them do, a spread of 0.58 eV. The first polarisation lies at 14° from a and the last at 54° from c, 57° apart. In between, the strongest absorption falls back to 0.00 per μm, at 1.24 eV.", "Up to 8 eV, the mean ε₂, smoothed, has peaks of 21 at 1.0 eV, 0.82 at 1.6 eV, 0.80 at 4.3 eV and 0.95 at 7.6 eV.", "Light of 589 nm lies above the direct gap, so the index there is the real part of a complex one, which we haven't tested and which can change fast with the wavelength. The mean index rises by 0.1791 from 656 to 486 nm, for an Abbe number of 1.8, which doesn't count, since the crystal absorbs at or near those wavelengths.", "The mean indices, the absorption, its onsets and the efficiency are from n and k averaged over the three principal polarisations, whose permittivities are the eigenvalues of the complex tensor. The electronic permittivity is the mean of those eigenvalues in the static limit, and so needn't be the mean index squared. At 589 nm the three polarisations have indices of 0.66, 1.61 and 1.71, and coefficients 4πk/λ of 22, 0.94 and 2.6 per μm. The onsets that are given for single polarisations are for linear ones, which needn't be these. Where the polarisations differ much, a real film or powder can be far from their mean, depending on its grains' size and orientation. Strong transitions at lower photon energies push at least one polarisation's ε₁ near or below zero there. Local fields and those transitions' lifetimes would move and weaken that resonance, so the values at this wavelength are only rough.", "Sunlight (AM1.5G) offers 58.1 mA/cm² above the band gap of 0.74 eV, of which a film 500 nm thick on a mirror, with no reflection at its front, absorbs 43.8 by direct transitions. With only the radiative loss of a perfect absorber with that gap, a film's efficiency would be 18.4%.", "At photon energies where a polarisation has a negative ε₁ and an ε₂ under 0.05, it reflects light and hardly absorbs it, so its k counts as zero in the absorption, the onsets and the efficiency. That holds for a uniform film, and for these smeared lines, which have no far tails. Lines with tails could absorb much of that light, and so could a film of very fine grains, unless all three ε₁ are negative. Counting that k would raise the efficiency from 18.4 to 20.3%. Part of the solar current comes from photon energies at which a polarisation has a negative ε₁, and a flat face would reflect over 90% of its light. Leaving those k out would lower the efficiency from 18.4 to 15.8%.", "The remaining notes are on the crystal's structure and ground state.", "The magnetic order is undecided, since the lowest states are too close to rank with confidence.", "The gap depends on the order: in r²SCAN and on the same k-points, another state, with opposed spins and no net moment, has a gap that is 0.06 eV wider.", "Without a U, the gap in r²SCAN of a compound with moments on an open d shell can be several times too narrow."]}, "run_times": {"this_property": ["HSE06 single point with band energies (20 atoms, 36 k-points, bands at 8 k-points, spin-polarised): 72 s on 16 vCPUs (AMD EPYC).", "PBEsol+U single point, 2 runs (20 atoms, 12 k-points, spin-polarised): 8 to 9 s each on 4 vCPUs (AMD EPYC).", "PBEsol+U search for the lowest filling of the orbitals (20 atoms, 12 k-points, spin-polarised, light settings): 2.4 min on 4 vCPUs (AMD EPYC).", "HSE06 single point with band energies (20 atoms, 36 k-points, bands at 8 k-points, spin-polarised): 6.0 min on 16 vCPUs (AMD EPYC).", "r²SCAN single point with independent-particle optics, 2 runs (20 atoms, 192 k-points, spin-polarised): 49 s (1 k-point for the optics, 24 empty bands) and 14 min (59 empty bands) on 16 vCPUs (AMD EPYC).", "Together these used 6.0 vCPU-hours."]}}